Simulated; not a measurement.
{"what": "the Ti 2p and N 1s XPS lines at a defect", "defect": "a vacancy of N", "place": "in the electrode's outer plane at interface 1", "stack": "monoclinic HfO₂(010) between TiN(001) electrodes", "series": ["XPS lines: The electrode's outermost N site at interface 1, in a stack of monoclinic HfO₂(010) between TiN(001) electrodes, by what takes it", "XPS lines: A vacancy of N, in a stack of monoclinic HfO₂(010) between TiN(001) electrodes, by its depth"], "model": "The clean cell has 288 atoms and an area of 107 Å², with sides of 10.6 and 10.7 Å. It repeats the electrode and the oxide with no vacuum, so it's a shorted capacitor with two interfaces, whose outer planes of metal are 21.5 Å apart. The electrode is 5 atomic planes of rock-salt TiN(001). It's strained by +2.5% and −3.0% in the plane, to fit the oxide, which has r²SCAN's lattice. The oxide has its exact formula, with no further oxygen for the electrode. From interface 1 to 2, its planes of 8 cations have 12, 12, 16, 16, 16, 16, 13 and 11 O atoms before, between and after them. The electrode has drawn O outwards, so that the oxide's outer layers are rebuilt and have O vacancies of their own. The learned potential PET-MAD annealed its faces from 2200 K, with springs that kept the electrode whole and the layers from mixing. r²SCAN took the lowest of 3 such stacks, tried 14 local disturbances on it (none of the last round lowered it by over 0.06 eV), and relaxed its atoms and period. It is one model, and a real interface has many structures. ", "method": "XPS binding energies by ΔSCF in VASP 6.6.1, with plane waves to 420 eV and PAW potentials, in the meta-GGA r²SCAN, the meta-GGA LAK and the GGA PBEsol, each self-consistent. A binding energy is the total energy with one core electron taken from one atom, less the ground state's, with the atoms held. The valence electrons relax about the hole. The hole is spherical and has no spin, and the other core electrons are frozen, so there are no multiplets, spin–orbit splittings, satellites or widths. The structures were relaxed beforehand in our DFT code's r²SCAN. The runs have the one k-point (¼, ¼, 0), 0.2 eV of Gaussian smearing and no spin. The electron goes to the Fermi level, so the cell stays neutral. The hole's periodic images are removed by this study's own model of a Gaussian charge between grounded plates, with the oxide's calculated optical permittivity. The metal's electrons screen the hole, partly on its own atom, whose gain is counted in the bands within about 1 eV of the Fermi level. Holes are made only in the metal and within about 5.5 Å of it, since in so small a cell a further one and its images can pull the oxide's conduction band down to the Fermi level. The defect has the lowest form that a search found near its site, from starts that were built by rule or proposed by learned potentials. It's named as it was built, and its bonds show what it became. Only a few of the added and near atoms have a hole. Most near ones were picked for a bond to an added atom or for the largest change of their potential in our DFT code, so they aren't typical. The Fermi level sets its charge. Its own images are removed by that model too, with the static permittivity and a charge that is fitted to the far atoms' levels. The PAW files are Hf_sv_GW, N, O and Ti_sv. Where mixing didn't settle, a run went on by direct minimisation, and any error from FEXCP is that first try's.", "known_errors": "Against measurements, this study's HSE06 values (r²SCAN's at metals) were off on average by 0.32 eV (28.4%) in 55 shifts of atoms at interfaces or defects (with the right sign in 50 of the 51 of 0.3 eV or more), 0.33 eV (12.1%) in 16 shifts between layers (with the right sign in 16 of the 16 of 0.3 eV or more) and 0.42 eV (42% of a typical shift of 1 eV) in 38 lines counted from another element's or from a metal's Fermi level. Our marks are 25% with nine right signs in ten for each of the first two groups, and 0.5 eV for the third. By those, the first misses. Without GeO₂'s values, whose miss led us to change Ge's PAW file, the first group was 0.29 eV (26.6%) off, and the first misses. 49 more measured values have no calculated one. A measured peak's assignment to a bonding is itself often inferred, and some were measured on another shell, as Ga's and Ge's 3d. As a test of the frozen core, HSE06's shifts between gas molecules were set against all-electron ΔSCF in PySCF: Ti 2p was, in one shift, 0.29 eV (7%) too large; N 1s was, on average over 5 shifts, 0.07 eV (2%) off. The oxide's binding energies include this model's interface dipole, and are probably too high: against 18 measurements, such stacks' barriers for electrons in our DFT code's HSE06 were 0.8 eV off on average (25%) with oxidised interfaces and 1.3 eV (42%) with stoichiometric ones, mostly too low. In r²SCAN, in two stacks on Ru, a 4 × 4 mesh of k-points lowered the metal's line by 0.12 to 0.13 eV, which can be most of a metal atom's shift, and six of the oxide's by up to 0.06 eV (6% of a shift of 1 eV). In four stacks, twice the area moved eight of the oxide's lines by −0.07 to +0.12 eV. It raised most those whose hole draws part of an electron into the oxide, as happens where the barrier is low. ", "notes": ["The electrode has drawn O outwards, so that the oxide's outer layers are rebuilt and have O vacancies of their own. "], "conventions": "A shift is positive where the binding energy is higher, and counts from a layer's mean line in the clean stack: Ti 2p and N 1s from that of the electrode. A mean line is that of the layer's regular inner atoms, with their mean initial state and the mean screening of up to three of them. In the oxide they are those 3 to 5.5 Å from the metal, which screens them more than it would a thick film, and so unevenly that this zero is uncertain by a few tenths of an eV. A shift's initial-state part is that of the core's Kohn–Sham level in the ground state, and its final-state part is the rest, which comes from how the hole is screened. Each binding energy is calculated as a difference from the same line in a gas, and put on an absolute scale by the measured Ti 2p₃/₂ at 465.4 eV in TiCl₄ (as given in Kahk, Faraday Discuss., 236, 364, 2022) and N 1s at 405.56 eV in NH₃ (as given in Huang, J. Chem. Theory Comput., 20, 7990, 2024). A shift uses no measured value. Bader charges are our DFT code's, in r²SCAN, without the hole. Atoms keep their numbers in the clean stack. A depth counts from the plane that divides two layers, which an interface's own atoms can lie on either side of. Added atoms follow the last. A change is an atom's binding energy with the defect, less its own in the clean stack. Places in Å count from the defect's centre, with z across the layers.", "mean_lines_of_the_clean_stack": [{"line": "Ti 2p", "layer": "electrode", "inner_atoms": 12, "of_which_a_hole_counts_in_the_mean": 1, "shift_eV": "the zero", "Ti 2p₃/₂ binding energy from the Fermi level, eV": {"r²SCAN": 455.09, "LAK": 454.97, "PBEsol": 455.52}, "standard_deviation_of_their_initial_state_shifts_in_PBEsol_eV": 0.02}, {"line": "N 1s", "layer": "electrode", "inner_atoms": 12, "of_which_a_hole_counts_in_the_mean": 1, "shift_eV": "the zero", "N 1s binding energy from the Fermi level, eV": {"r²SCAN": 397.03, "LAK": 396.97, "PBEsol": 397.26}, "standard_deviation_of_their_initial_state_shifts_in_PBEsol_eV": 0.03}], "the_same_atoms_in_the_clean_stack": [{"atom": "Ti103", "place": "in the electrode's outer plane at interface 1", "bonds_angstrom": {"N73": 2.022, "N109": 2.036, "N97": 2.068, "N99": 2.121, "N100": 2.236, "O143": 2.35}, "bader_charge": 1.82, "Ti 2p shift, eV": {"r²SCAN": -0.06, "LAK": -0.07, "PBEsol": -0.05}, "parts_of_PBEsol's_shift_eV": {"initial_state": 0.0, "final_state": -0.05}, "Ti 2p₃/₂ binding energy from the Fermi level, eV": {"r²SCAN": 455.03, "LAK": 454.89, "PBEsol": 455.47}}, {"atom": "N99", "place": "in the electrode's outer plane at interface 1", "bonds_angstrom": {"Ti103": 2.121, "Ti84": 2.16, "Hf131": 2.17, "Ti111": 2.171, "Ti110": 2.198, "Ti120": 2.228}, "bader_charge": -1.86, "N 1s shift, eV": {"r²SCAN": 0.15, "LAK": 0.17, "PBEsol": 0.13}, "parts_of_PBEsol's_shift_eV": {"initial_state": 0.05, "final_state": 0.08}, "N 1s binding energy from the Fermi level, eV": {"r²SCAN": 397.19, "LAK": 397.14, "PBEsol": 397.39}}], "with_the_defect": [{"place": "in the electrode's outer plane at interface 1", "atoms_with_a_hole": [{"atom": "Ti103", "which": "2.2 Å from the defect's centre", "place": "in the electrode's outer plane at interface 1", "bonds_angstrom": {"N73": 2.016, "N97": 2.075, "N100": 2.083, "N99": 2.099, "O143": 2.351}, "bader_charge": 1.55, "Ti 2p shift, eV": {"r²SCAN": -0.34, "LAK": -0.34, "PBEsol": -0.33}, "parts_of_PBEsol's_shift_eV": {"initial_state": -0.29, "final_state": -0.04}, "Ti 2p₃/₂ binding energy from the Fermi level, eV": {"r²SCAN": 454.75, "LAK": 454.62, "PBEsol": 455.19}, "change_eV": {"r²SCAN": -0.28, "LAK": -0.27, "PBEsol": -0.28}, "parts_of_PBEsol's_change_eV": {"initial_state": -0.29, "final_state": 0.01}}, {"atom": "N99", "which": "3.0 Å from the defect's centre", "place": "in the electrode's outer plane at interface 1", "bonds_angstrom": {"Ti103": 2.099, "Ti110": 2.162, "Ti84": 2.164, "Ti111": 2.169, "Hf131": 2.173, "Ti120": 2.18}, "bader_charge": -1.91, "N 1s shift, eV": {"r²SCAN": 0.35, "LAK": 0.36, "PBEsol": 0.33}, "parts_of_PBEsol's_shift_eV": {"initial_state": 0.2, "final_state": 0.13}, "N 1s binding energy from the Fermi level, eV": {"r²SCAN": 397.38, "LAK": 397.32, "PBEsol": 397.59}, "change_eV": {"r²SCAN": 0.2, "LAK": 0.19, "PBEsol": 0.2}, "parts_of_PBEsol's_change_eV": {"initial_state": 0.15, "final_state": 0.05}}], "near_atoms_angstrom": {"Ti94": [-0.01, 0.03, -2.15], "Ti120": [2.18, -0.36, -0.03], "Ti103": [-0.33, -2.19, -0.09], "Ti113": [0.26, 2.21, 0.17], "Ti114": [-2.19, 0.45, -0.06], "N108": [2.3, 1.65, 0.02], "O128": [-2.07, 0.24, 1.96], "N97": [-2.34, -1.7, 0.08], "N81": [0.29, 2.09, -2.07], "N90": [2.05, -0.42, -2.08], "N82": [-2.06, 0.41, -2.12], "N73": [-0.32, -2.11, -2.1], "N99": [1.74, -2.49, 0.1], "N102": [-1.78, 2.48, 0.04], "O123": [-0.07, 2.26, 2.16], "O143": [-0.36, -2.21, 2.26], "O139": [2.41, -0.45, 2.09]}, "PBEsol's initial-state changes of the near atoms' lines, with no hole, eV": {"Ti94 2p": -0.11, "Ti120 2p": -0.28, "Ti103 2p": -0.29, "Ti113 2p": -0.22, "Ti114 2p": -0.19, "N108 1s": -0.02, "O128 1s": 0.15, "N97 1s": 0.07, "N81 1s": 0.07, "N90 1s": 0.04, "N82 1s": 0.05, "N73 1s": 0.0, "N99 1s": 0.15, "N102 1s": 0.03, "O123 1s": 0.11, "O143 1s": 0.08, "O139 1s": 0.05}}], "agreement_of_the_functionals_on_the_changes": {"margin": 0.1, "all methods": {"on_each_atom's_sign": {"agree": 2, "disagree": 0}, "on_each_pair's_order": {"agree": 1, "disagree": 0}}, "LAK against r²SCAN": {"on_each_atom's_sign": {"agree": 2, "disagree": 0}, "on_each_pair's_order": {"agree": 1, "disagree": 0}, "mean_difference": 0.0, "mean_absolute_difference_as_percent_of_the_mean_size": 4.2, "mean_absolute_difference_in_changes_between_atoms_as_percent_of_their_mean_size": 4.2}, "PBEsol against r²SCAN": {"on_each_atom's_sign": {"agree": 2, "disagree": 0}, "on_each_pair's_order": {"agree": 1, "disagree": 0}, "mean_difference": 0.0, "mean_absolute_difference_as_percent_of_the_mean_size": 0.0, "mean_absolute_difference_in_changes_between_atoms_as_percent_of_their_mean_size": 0.0}}, "median minutes for one hole on 32 CPUs, with each functional starting from the last one's orbitals": {"PBEsol": 15.7, "r²SCAN": 12.3, "LAK": 17.9}, "run_times": ["single points of the ground state in VASP, in PBEsol, then r²SCAN, then LAK, 2 runs (287 to 288 atoms): 3,102 to 6,211 s each on 32 vCPUs (AMD EPYC).", "single points with a core hole in VASP, in PBEsol, then r²SCAN, then LAK, 6 runs (287 to 288 atoms): 1,956 to 4,072 s each on 32 vCPUs (AMD EPYC, Intel Xeon)."]}